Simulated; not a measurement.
{"material": "amorphous Ba₀.₈Ti₀.₂O₁.₂ on 4H-SiC", "family": "amorphous insulators on GaN and silicon carbide", "design": {"channel": "4H-SiC", "host": "Ba", "guest": "Ti", "share": 0.2, "nitrogen": 0}, "what": "one periodic stack of amorphous Ba₀.₈Ti₀.₂O₁.₂ and 4H-SiC(0001), with two interfaces", "formula": "Ba32Ti8C120H24O60Si120", "method": "Quenched from the melt with the learned potential PET-MAD, and partly relaxed in r²SCAN with the channel's inner planes held. The barriers use this stack's line-up, HSE06 edges for the channel, and dielectric-dependent PBE0 edges for the vibrating glass. The channel is two mirrored halves, whose backs are capped with hydrogen and face each other across a gap.", "check_against_measurements": {"summary": "Barriers for holes were compared with 18 photoemission values from three groups, mostly of simple oxides on GaN. A change of insulator within one group's values was 0.63 eV off, against 1.03 eV for predicting no change, but among the metal oxides alone it was hardly better than predicting no change. Barriers for electrons failed the same check (1.6 eV off, no better than no change), and oxynitrides, the interface's own dipole and the other properties are unchecked.", "properties": {"barrier for holes": {"bar": "missed, with an error in a change of 0.63 eV, where 0.5 was allowed and predicting no change gives 1.03", "least_change_taken_as_resolved": "0.65 eV"}}, "failed": {"barrier for electrons": "an error in a change of 1.63 eV, against a bar of 0.50 and 1.60 for predicting no change"}}, "known_limit": "Against 12 measured cases on GaN and SiC, ten of this method's conduction edges were within about 0.8 eV, as often high as low. MgO's was about 3 eV too low, and that of an oxide of Al and Ti 1.5 eV too high. So a change in the barrier for electrons between insulators was no better than predicting none.", "caveats": ["By our own rule, a cell is partly crystallised if its cations' strongest Bragg peak is over half a perfect crystal's. Glassy ones have 0.15 to 0.4 of it, and some lie between.", "The hybrid's gaps of these glasses can miss those of real films by about 2 eV either way. Silica's is 9.9 eV against a measured 8.9 (Afanas'ev and Stesmans, 2000), and MgO's barriers on GaN are 2.3 eV for holes and 0.1 for electrons, against a measured 1.2 and 2.8 (Supardan and colleagues, 2019)."], "quench_ps": 13.8, "partly_crystallised": false, "strongest_bragg_peak_of_the_cations": 0.207, "barriers_ev": {"electrons": 0.135, "holes": 1.371}, "r2scan_gap_at_one_k_point_ev": 1.571, "largest_force_left_ev_angstrom": 0.625, "structure_from_learned_potential": {"lattice_angstrom": [[9.228, 5.328, 0.0], [-9.228, 5.328, 0.0], [0.0, 0.0, 51.313]], "sites_fractional": [["Si", 0.9996, 0.5022, 0.5261], ["Si", 0.173, 0.844, 0.5366], ["Si", 0.0021, 0.0023, 0.5243], ["Si", 0.1637, 0.3311, 0.535], ["Si", 0.325, 0.6586, 0.5361], ["Si", 0.3348, 0.1666, 0.5359], ["Si", 0.4979, 0.502, 0.5361], ["Si", 0.6712, 0.8324, 0.5355], ["Si", 0.5012, 0.0069, 0.5365], ["Si", 0.6704, 0.337, 0.5361], ["Si", 0.8363, 0.6705, 0.536], ["Si", 0.8317, 0.1695, 0.5349], ["C", 0.1667, 0.6721, 0.5224], ["C", 0.3355, 0.0028, 0.5222], ["C", 0.1702, 0.1694, 0.5212], ["C", 0.33, 0.4976, 0.5223], ["C", 0.4987, 0.8324, 0.5247], ["C", 0.5013, 0.3351, 0.5235], ["C", 0.6685, 0.6664, 0.5225], ["C", 0.834, 0.0032, 0.5214], ["C", 0.6675, 0.1696, 0.5223], ["C", 0.8331, 0.5036, 0.5216], ["C", 0.0026, 0.8345, 0.5221], ["C", 0.9994, 0.3341, 0.5215], ["Si", 0.1682, 0.6689, 0.4847], ["Si", 0.3344, 0.0008, 0.4856], ["Si", 0.1692, 0.1685, 0.4842], ["Si", 0.3334, 0.5, 0.4856], ["Si", 0.4995, 0.8327, 0.4865], ["Si", 0.5003, 0.3332, 0.4862], ["Si", 0.6662, 0.666, 0.4857], ["Si", 0.8316, 0.0001, 0.4842], ["Si", 0.6658, 0.167, 0.4856], ["Si", 0.8316, 0.5001, 0.4845], ["Si", 0.0005, 0.8324, 0.4845], ["Si", 0.9998, 0.333, 0.4843], ["C", 0.1667, 0.5, 0.4728], ["C", 0.3333, 0.8333, 0.4728], ["C", 0.1667, 1.0, 0.4728], ["C", 0.3333, 0.3333, 0.4728], ["C", 0.5, 0.6667, 0.4728], ["C", 0.5, 0.1667, 0.4728], ["C", 0.6667, 0.5, 0.4728], ["C", 0.8333, 0.8333, 0.4728], ["C", 0.6667, 1.0, 0.4728], ["C", 0.8333, 0.3333, 0.4728], ["C", 0.0, 0.6667, 0.4728], ["C", 0.0, 0.1667, 0.4728], ["Si", 0.1667, 0.5, 0.4359], ["Si", 0.3333, 0.8333, 0.4359], ["Si", 0.1667, 1.0, 0.4359], ["Si", 0.3333, 0.3333, 0.4359], ["Si", 0.5, 0.6667, 0.4359], ["Si", 0.5, 0.1667, 0.4359], ["Si", 0.6667, 0.5, 0.4359], ["Si", 0.8333, 0.8333, 0.4359], ["Si", 0.6667, 1.0, 0.4359], ["Si", 0.8333, 0.3333, 0.4359], ["Si", 0.0, 0.6667, 0.4359], ["Si", 0.0, 0.1667, 0.4359], ["C", 0.1667, 0.6667, 0.4236], ["C", 0.3333, 0.0, 0.4236], ["C", 0.1667, 0.1667, 0.4236], ["C", 0.3333, 0.5, 0.4236], ["C", 0.5, 0.8333, 0.4236], ["C", 0.5, 0.3333, 0.4236], ["C", 0.6667, 0.6667, 0.4236], ["C", 0.8333, 0.0, 0.4236], ["C", 0.6667, 0.1667, 0.4236], ["C", 0.8333, 0.5, 0.4236], ["C", 0.0, 0.8333, 0.4236], ["C", 0.0, 0.3333, 0.4236], ["Si", 0.1667, 0.6667, 0.3868], ["Si", 0.3333, 0.0, 0.3868], ["Si", 0.1667, 0.1667, 0.3868], ["Si", 0.3333, 0.5, 0.3868], ["Si", 0.5, 0.8333, 0.3868], ["Si", 0.5, 0.3333, 0.3868], ["Si", 0.6667, 0.6667, 0.3868], ["Si", 0.8333, 0.0, 0.3868], ["Si", 0.6667, 0.1667, 0.3868], ["Si", 0.8333, 0.5, 0.3868], ["Si", 0.0, 0.8333, 0.3868], ["Si", 0.0, 0.3333, 0.3868], ["C", 1.0, 0.5, 0.3747], ["C", 0.1667, 0.8333, 0.3747], ["C", 0.0, 0.0, 0.3747], ["C", 0.1667, 0.3333, 0.3747], ["C", 0.3333, 0.6667, 0.3747], ["C", 0.3333, 0.1667, 0.3747], ["C", 0.5, 0.5, 0.3747], ["C", 0.6667, 0.8333, 0.3747], ["C", 0.5, 1.0, 0.3747], ["C", 0.6667, 0.3333, 0.3747], ["C", 0.8333, 0.6667, 0.3747], ["C", 0.8333, 0.1667, 0.3747], ["Si", 1.0, 0.5, 0.3378], ["Si", 0.1667, 0.8333, 0.3378], ["Si", 0.0, 0.0, 0.3378], ["Si", 0.1667, 0.3333, 0.3378], ["Si", 0.3333, 0.6667, 0.3378], ["Si", 0.3333, 0.1667, 0.3378], ["Si", 0.5, 0.5, 0.3378], ["Si", 0.6667, 0.8333, 0.3378], ["Si", 0.5, 1.0, 0.3378], ["Si", 0.6667, 0.3333, 0.3378], ["Si", 0.8333, 0.6667, 0.3378], ["Si", 0.8333, 0.1667, 0.3378], ["C", 0.1667, 0.6667, 0.3255], ["C", 0.3333, 0.0, 0.3255], ["C", 0.1667, 0.1667, 0.3255], ["C", 0.3333, 0.5, 0.3255], ["C", 0.5, 0.8333, 0.3255], ["C", 0.5, 0.3333, 0.3255], ["C", 0.6667, 0.6667, 0.3255], ["C", 0.8333, 0.0, 0.3255], ["C", 0.6667, 0.1667, 0.3255], ["C", 0.8333, 0.5, 0.3255], ["C", 0.0, 0.8333, 0.3255], ["C", 0.0, 0.3333, 0.3255], ["H", 0.1667, 0.6667, 0.3046], ["H", 0.3333, 0.0, 0.3046], ["H", 0.1667, 0.1667, 0.3046], ["H", 0.3333, 0.5, 0.3046], ["H", 0.5, 0.8333, 0.3046], ["H", 0.5, 0.3333, 0.3046], ["H", 0.6667, 0.6667, 0.3046], ["H", 0.8333, 0.0, 0.3046], ["H", 0.6667, 0.1667, 0.3046], ["H", 0.8333, 0.5, 0.3046], ["H", 0.0, 0.8333, 0.3046], ["H", 0.0, 0.3333, 0.3046], ["Si", 0.9958, 0.4967, 0.9973], ["Si", 0.1641, 0.8333, 0.9975], ["Si", 0.9943, 0.9959, 0.9972], ["Si", 0.1645, 0.3369, 0.997], ["Si", 0.3313, 0.6668, 0.0076], ["Si", 0.3333, 0.162, 0.9982], ["Si", 0.501, 0.4988, 0.0001], ["Si", 0.654, 0.8199, 1.0], ["Si", 0.4987, 0.9996, 0.9992], ["Si", 0.6663, 0.3311, 0.0111], ["Si", 0.8255, 0.6621, 0.9998], ["Si", 0.8341, 0.1702, 0.9976], ["C", 0.162, 0.6646, 0.0111], ["C", 0.3313, 0.997, 0.0117], ["C", 0.1657, 0.1674, 0.0098], ["C", 0.3328, 0.4992, 0.012], ["C", 0.4969, 0.8345, 0.0134], ["C", 0.4974, 0.3302, 0.0131], ["C", 0.6632, 0.6624, 0.0136], ["C", 0.8263, 0.9965, 0.0101], ["C", 0.6661, 0.1634, 0.0127], ["C", 0.8342, 0.4995, 0.013], ["C", 0.9968, 0.8305, 0.0111], ["C", 0.9992, 0.3339, 0.0112], ["Si", 0.165, 0.6664, 0.0491], ["Si", 0.332, 0.9992, 0.0484], ["Si", 0.1655, 0.166, 0.0476], ["Si", 0.333, 0.4991, 0.0495], ["Si", 0.5, 0.8342, 0.05], ["Si", 0.4982, 0.3327, 0.0501], ["Si", 0.6668, 0.6667, 0.0494], ["Si", 0.8331, 0.9996, 0.0478], ["Si", 0.6669, 0.1647, 0.0499], ["Si", 0.8351, 0.5013, 0.05], ["Si", 0.9997, 0.8341, 0.0481], ["Si", 0.0001, 0.3329, 0.0481], ["C", 0.1667, 0.5, 0.0612], ["C", 0.3333, 0.8333, 0.0612], ["C", 0.1667, 1.0, 0.0612], ["C", 0.3333, 0.3333, 0.0612], ["C", 0.5, 0.6667, 0.0612], ["C", 0.5, 0.1667, 0.0612], ["C", 0.6667, 0.5, 0.0612], ["C", 0.8333, 0.8333, 0.0612], ["C", 0.6667, 1.0, 0.0612], ["C", 0.8333, 0.3333, 0.0612], ["C", 0.0, 0.6667, 0.0612], ["C", 0.0, 0.1667, 0.0612], ["Si", 0.1667, 0.5, 0.0981], ["Si", 0.3333, 0.8333, 0.0981], ["Si", 0.1667, 1.0, 0.0981], ["Si", 0.3333, 0.3333, 0.0981], ["Si", 0.5, 0.6667, 0.0981], ["Si", 0.5, 0.1667, 0.0981], ["Si", 0.6667, 0.5, 0.0981], ["Si", 0.8333, 0.8333, 0.0981], ["Si", 0.6667, 1.0, 0.0981], ["Si", 0.8333, 0.3333, 0.0981], ["Si", 0.0, 0.6667, 0.0981], ["Si", 0.0, 0.1667, 0.0981], ["C", 0.1667, 0.6667, 0.1104], ["C", 0.3333, 0.0, 0.1104], ["C", 0.1667, 0.1667, 0.1104], ["C", 0.3333, 0.5, 0.1104], ["C", 0.5, 0.8333, 0.1104], ["C", 0.5, 0.3333, 0.1104], ["C", 0.6667, 0.6667, 0.1104], ["C", 0.8333, 0.0, 0.1104], ["C", 0.6667, 0.1667, 0.1104], ["C", 0.8333, 0.5, 0.1104], ["C", 0.0, 0.8333, 0.1104], ["C", 0.0, 0.3333, 0.1104], ["Si", 0.1667, 0.6667, 0.1472], ["Si", 0.3333, 0.0, 0.1472], ["Si", 0.1667, 0.1667, 0.1472], ["Si", 0.3333, 0.5, 0.1472], ["Si", 0.5, 0.8333, 0.1472], ["Si", 0.5, 0.3333, 0.1472], ["Si", 0.6667, 0.6667, 0.1472], ["Si", 0.8333, 0.0, 0.1472], ["Si", 0.6667, 0.1667, 0.1472], ["Si", 0.8333, 0.5, 0.1472], ["Si", 0.0, 0.8333, 0.1472], ["Si", 0.0, 0.3333, 0.1472], ["C", 1.0, 0.5, 0.1594], ["C", 0.1667, 0.8333, 0.1594], ["C", 0.0, 0.0, 0.1594], ["C", 0.1667, 0.3333, 0.1594], ["C", 0.3333, 0.6667, 0.1594], ["C", 0.3333, 0.1667, 0.1594], ["C", 0.5, 0.5, 0.1594], ["C", 0.6667, 0.8333, 0.1594], ["C", 0.5, 1.0, 0.1594], ["C", 0.6667, 0.3333, 0.1594], ["C", 0.8333, 0.6667, 0.1594], ["C", 0.8333, 0.1667, 0.1594], ["Si", 1.0, 0.5, 0.1963], ["Si", 0.1667, 0.8333, 0.1963], ["Si", 0.0, 0.0, 0.1963], ["Si", 0.1667, 0.3333, 0.1963], ["Si", 0.3333, 0.6667, 0.1963], ["Si", 0.3333, 0.1667, 0.1963], ["Si", 0.5, 0.5, 0.1963], ["Si", 0.6667, 0.8333, 0.1963], ["Si", 0.5, 1.0, 0.1963], ["Si", 0.6667, 0.3333, 0.1963], ["Si", 0.8333, 0.6667, 0.1963], ["Si", 0.8333, 0.1667, 0.1963], ["C", 0.1667, 0.6667, 0.2086], ["C", 0.3333, 0.0, 0.2086], ["C", 0.1667, 0.1667, 0.2086], ["C", 0.3333, 0.5, 0.2086], ["C", 0.5, 0.8333, 0.2086], ["C", 0.5, 0.3333, 0.2086], ["C", 0.6667, 0.6667, 0.2086], ["C", 0.8333, 0.0, 0.2086], ["C", 0.6667, 0.1667, 0.2086], ["C", 0.8333, 0.5, 0.2086], ["C", 0.0, 0.8333, 0.2086], ["C", 0.0, 0.3333, 0.2086], ["H", 0.1667, 0.6667, 0.2294], ["H", 0.3333, 0.0, 0.2294], ["H", 0.1667, 0.1667, 0.2294], ["H", 0.3333, 0.5, 0.2294], ["H", 0.5, 0.8333, 0.2294], ["H", 0.5, 0.3333, 0.2294], ["H", 0.6667, 0.6667, 0.2294], ["H", 0.8333, 0.0, 0.2294], ["H", 0.6667, 0.1667, 0.2294], ["H", 0.8333, 0.5, 0.2294], ["H", 0.0, 0.8333, 0.2294], ["H", 0.0, 0.3333, 0.2294], ["Ba", 0.8349, 0.912, 0.7217], ["O", 0.8588, 0.6767, 0.567], ["O", 0.9999, 0.3196, 0.7938], ["Ba", 0.8329, 0.6347, 0.7663], ["O", 0.0647, 0.5451, 0.7005], ["O", 0.7601, 0.2321, 0.6746], ["Ba", 0.3149, 0.3319, 0.8582], ["Ba", 0.9544, 0.0252, 0.5859], ["O", 0.0615, 0.7811, 0.8151], ["Ba", 0.71, 0.2017, 0.6018], ["O", 0.4445, 0.812, 0.9119], ["O", 0.9367, 0.1781, 0.7215], ["O", 0.492, 0.4736, 0.9695], ["O", 0.8645, 0.9789, 0.8537], ["O", 0.12, 0.0785, 0.6819], ["O", 0.9602, 0.6573, 0.6384], ["O", 0.8179, 0.019, 0.6274], ["O", 0.6224, 0.9277, 0.7412], ["O", 0.3512, 0.34, 0.7461], ["O", 0.2921, 0.8301, 0.7242], ["Ba", 0.189, 0.1897, 0.935], ["Ti", 0.1048, 0.6834, 0.7255], ["O", 0.5029, 0.0261, 0.5679], ["O", 0.9839, 0.5044, 0.9664], ["O", 0.4909, 0.5115, 0.5673], ["Ba", 0.2212, 0.0485, 0.7249], ["Ba", 0.4941, 0.8136, 0.5932], ["Ba", 0.1315, 0.5647, 0.8083], ["O", 0.0677, 0.6014, 0.758], ["Ba", 0.9531, 0.3654, 0.926], ["Ti", 0.4939, 0.6654, 0.8072], ["Ba", 0.8247, 0.7223, 0.8404], ["O", 0.5203, 0.0053, 0.9683], ["Ti", 0.634, 0.5007, 0.8943], ["Ba", 0.4478, 0.6671, 0.7252], ["O", 0.7016, 0.8449, 0.5662], ["Ba", 0.6215, 0.9793, 0.6565], ["O", 0.1019, 0.2723, 0.8885], ["Ba", 0.5719, 0.8344, 0.8709], ["O", 0.9726, 0.9872, 0.9076], ["O", 0.6365, 0.7776, 0.6827], ["Ba", 0.2112, 0.6712, 0.655], ["O", 0.1364, 0.2998, 0.5653], ["Ba", 0.7404, 0.9617, 0.9387], ["O", 0.7844, 0.4888, 0.9106], ["Ba", 0.4215, 0.3068, 0.7921], ["Ba", 0.9679, 0.898, 0.6489], ["O", 0.2851, 0.0303, 0.778], ["O", 0.8307, 0.1882, 0.9664], ["O", 0.3721, 0.5668, 0.8343], ["O", 0.8376, 0.1664, 0.5658], ["Ba", 0.0284, 0.281, 0.6739], ["Ba", 0.3767, 0.2258, 0.6599], ["Ti", 0.5151, 0.6123, 0.6635], ["Ba", 0.6647, 0.5276, 0.6006], ["O", 0.4814, 0.2362, 0.6127], ["O", 0.5724, 0.8563, 0.8145], ["Ba", 0.2798, 0.4046, 0.6034], ["Ba", 0.4236, 0.5941, 0.9357], ["O", 0.7978, 0.6323, 0.9693], ["O", 0.1893, 0.1199, 0.8211], ["Ti", 0.3357, 0.0667, 0.5996], ["O", 0.3571, 0.1648, 0.9671], ["O", 0.3709, 0.6293, 0.7797], ["O", 0.6313, 0.6108, 0.8025], ["Ba", 0.4283, 0.8977, 0.7716], ["O", 0.619, 0.3485, 0.7577], ["O", 0.97, 0.9304, 0.7806], ["O", 0.177, 0.8527, 0.5678], ["O", 0.1723, 0.3618, 0.9657], ["O", 0.316, 0.156, 0.567], ["O", 0.6573, 0.6787, 0.9018], ["Ti", 0.5266, 0.3861, 0.7316], ["O", 0.4965, 0.2565, 0.7059], ["Ba", 0.864, 0.0671, 0.8055], ["O", 0.6999, 0.36, 0.567], ["Ba", 0.9443, 0.7583, 0.9331], ["O", 0.1847, 0.0643, 0.6172], ["Ba", 0.6287, 0.3624, 0.9517], ["O", 0.9912, 0.7655, 0.7228], ["O", 0.1664, 0.8301, 0.9662], ["O", 0.3784, 0.9453, 0.6203], ["Ba", 0.7035, 0.183, 0.724], ["Ba", 0.3588, 0.956, 0.9326], ["O", 0.4589, 0.6791, 0.6362], ["Ti", 0.9388, 0.0902, 0.8834], ["O", 0.7926, 0.1096, 0.8964], ["Ba", 0.11, 0.3692, 0.7496], ["O", 0.603, 0.7749, 0.9704], ["O", 0.2884, 0.6328, 0.567], ["O", 0.1087, 0.4585, 0.6285], ["O", 0.9865, 0.9892, 0.9657], ["O", 0.6409, 0.5795, 0.7269], ["Ba", 0.0493, 0.6182, 0.593], ["O", 0.5892, 0.5017, 0.6519], ["Ba", 0.8066, 0.4937, 0.6759], ["Ti", 0.1284, 0.9618, 0.7996], ["O", 0.4608, 0.3673, 0.9096], ["O", 0.351, 0.5016, 0.6818], ["O", 0.6148, 0.4785, 0.8597]]}, "structure_after_r2scan": {"lattice_angstrom": [[9.228, 5.328, 0.0], [-9.228, 5.328, 0.0], [0.0, 0.0, 51.313]], "sites_fractional": [["Si", 0.9993, 0.5014, 0.5264], ["Si", 0.1732, 0.8418, 0.5364], ["Si", 0.0023, 0.0019, 0.5254], ["Si", 0.1639, 0.3303, 0.5349], ["Si", 0.3235, 0.6573, 0.5347], ["Si", 0.335, 0.1658, 0.5354], ["Si", 0.4975, 0.5011, 0.5363], ["Si", 0.6685, 0.8314, 0.5358], ["Si", 0.4994, 0.0039, 0.5366], ["Si", 0.6715, 0.3363, 0.5362], ["Si", 0.8362, 0.6709, 0.5359], ["Si", 0.8319, 0.1668, 0.535], ["C", 0.1652, 0.671, 0.5215], ["C", 0.3356, 0.0019, 0.522], ["C", 0.1701, 0.1687, 0.5211], ["C", 0.3305, 0.4963, 0.522], ["C", 0.4977, 0.8316, 0.5243], ["C", 0.502, 0.335, 0.5236], ["C", 0.6673, 0.666, 0.5228], ["C", 0.8331, 0.0006, 0.5215], ["C", 0.667, 0.1675, 0.5227], ["C", 0.8333, 0.5034, 0.5216], ["C", 0.0029, 0.8346, 0.522], ["C", 0.999, 0.3332, 0.5216], ["Si", 0.1675, 0.6684, 0.4845], ["Si", 0.3343, 0.0006, 0.4857], ["Si", 0.1689, 0.168, 0.4843], ["Si", 0.3334, 0.4994, 0.4856], ["Si", 0.4995, 0.8325, 0.4865], ["Si", 0.5005, 0.3331, 0.4863], ["Si", 0.6662, 0.666, 0.486], ["Si", 0.8317, 0.9996, 0.4845], ["Si", 0.6658, 0.1667, 0.4859], ["Si", 0.8317, 0.5001, 0.4847], ["Si", 0.0005, 0.8327, 0.4846], ["Si", 0.9998, 0.333, 0.4845], ["C", 0.1667, 0.5, 0.4728], ["C", 0.3333, 0.8333, 0.4728], ["C", 0.1667, 1.0, 0.4728], ["C", 0.3333, 0.3333, 0.4728], ["C", 0.5, 0.6667, 0.4728], ["C", 0.5, 0.1667, 0.4728], ["C", 0.6667, 0.5, 0.4728], ["C", 0.8333, 0.8333, 0.4728], ["C", 0.6667, 1.0, 0.4728], ["C", 0.8333, 0.3333, 0.4728], ["C", 0.0, 0.6667, 0.4728], ["C", 0.0, 0.1667, 0.4728], ["Si", 0.1667, 0.5, 0.4359], ["Si", 0.3333, 0.8333, 0.4359], ["Si", 0.1667, 1.0, 0.4359], ["Si", 0.3333, 0.3333, 0.4359], ["Si", 0.5, 0.6667, 0.4359], ["Si", 0.5, 0.1667, 0.4359], ["Si", 0.6667, 0.5, 0.4359], ["Si", 0.8333, 0.8333, 0.4359], ["Si", 0.6667, 1.0, 0.4359], ["Si", 0.8333, 0.3333, 0.4359], ["Si", 0.0, 0.6667, 0.4359], ["Si", 0.0, 0.1667, 0.4359], ["C", 0.1667, 0.6667, 0.4236], ["C", 0.3333, 0.0, 0.4236], ["C", 0.1667, 0.1667, 0.4236], ["C", 0.3333, 0.5, 0.4236], ["C", 0.5, 0.8333, 0.4236], ["C", 0.5, 0.3333, 0.4236], ["C", 0.6667, 0.6667, 0.4236], ["C", 0.8333, 0.0, 0.4236], ["C", 0.6667, 0.1667, 0.4236], ["C", 0.8333, 0.5, 0.4236], ["C", 0.0, 0.8333, 0.4236], ["C", 0.0, 0.3333, 0.4236], ["Si", 0.1667, 0.6667, 0.3868], ["Si", 0.3333, 0.0, 0.3868], ["Si", 0.1667, 0.1667, 0.3868], ["Si", 0.3333, 0.5, 0.3868], ["Si", 0.5, 0.8333, 0.3868], ["Si", 0.5, 0.3333, 0.3868], ["Si", 0.6667, 0.6667, 0.3868], ["Si", 0.8333, 0.0, 0.3868], ["Si", 0.6667, 0.1667, 0.3868], ["Si", 0.8333, 0.5, 0.3868], ["Si", 0.0, 0.8333, 0.3868], ["Si", 0.0, 0.3333, 0.3868], ["C", 1.0, 0.5, 0.3747], ["C", 0.1667, 0.8333, 0.3747], ["C", 0.0, 0.0, 0.3747], ["C", 0.1667, 0.3333, 0.3747], ["C", 0.3333, 0.6667, 0.3747], ["C", 0.3333, 0.1667, 0.3747], ["C", 0.5, 0.5, 0.3747], ["C", 0.6667, 0.8333, 0.3747], ["C", 0.5, 1.0, 0.3747], ["C", 0.6667, 0.3333, 0.3747], ["C", 0.8333, 0.6667, 0.3747], ["C", 0.8333, 0.1667, 0.3747], ["Si", 1.0, 0.5, 0.3378], ["Si", 0.1667, 0.8333, 0.3378], ["Si", 0.0, 0.0, 0.3378], ["Si", 0.1667, 0.3333, 0.3378], ["Si", 0.3333, 0.6667, 0.3378], ["Si", 0.3333, 0.1667, 0.3378], ["Si", 0.5, 0.5, 0.3378], ["Si", 0.6667, 0.8333, 0.3378], ["Si", 0.5, 1.0, 0.3378], ["Si", 0.6667, 0.3333, 0.3378], ["Si", 0.8333, 0.6667, 0.3378], ["Si", 0.8333, 0.1667, 0.3378], ["C", 0.1667, 0.6667, 0.3255], ["C", 0.3333, 0.0, 0.3255], ["C", 0.1667, 0.1667, 0.3255], ["C", 0.3333, 0.5, 0.3255], ["C", 0.5, 0.8333, 0.3255], ["C", 0.5, 0.3333, 0.3255], ["C", 0.6667, 0.6667, 0.3255], ["C", 0.8333, 0.0, 0.3255], ["C", 0.6667, 0.1667, 0.3255], ["C", 0.8333, 0.5, 0.3255], ["C", 0.0, 0.8333, 0.3255], ["C", 0.0, 0.3333, 0.3255], ["H", 0.1667, 0.6667, 0.3046], ["H", 0.3333, 0.0, 0.3046], ["H", 0.1667, 0.1667, 0.3046], ["H", 0.3333, 0.5, 0.3046], ["H", 0.5, 0.8333, 0.3046], ["H", 0.5, 0.3333, 0.3046], ["H", 0.6667, 0.6667, 0.3046], ["H", 0.8333, 0.0, 0.3046], ["H", 0.6667, 0.1667, 0.3046], ["H", 0.8333, 0.5, 0.3046], ["H", 0.0, 0.8333, 0.3046], ["H", 0.0, 0.3333, 0.3046], ["Si", 0.9951, 0.4969, 0.9976], ["Si", 0.166, 0.833, 0.9975], ["Si", 0.9958, 0.996, 0.997], ["Si", 0.1641, 0.3365, 0.9969], ["Si", 0.3319, 0.6664, 0.0067], ["Si", 0.3351, 0.1615, 0.9983], ["Si", 0.5002, 0.498, 0.9998], ["Si", 0.6529, 0.8187, 0.9997], ["Si", 0.4995, 0.9991, 0.9994], ["Si", 0.6659, 0.3312, 0.01], ["Si", 0.8251, 0.6628, 0.9996], ["Si", 0.834, 0.1705, 0.9978], ["C", 0.1626, 0.6642, 0.0111], ["C", 0.3318, 0.9963, 0.0118], ["C", 0.1666, 0.1672, 0.0095], ["C", 0.3322, 0.4985, 0.0118], ["C", 0.4971, 0.8337, 0.0134], ["C", 0.4973, 0.33, 0.0131], ["C", 0.6628, 0.6622, 0.0134], ["C", 0.8268, 0.9963, 0.0097], ["C", 0.6665, 0.1642, 0.0127], ["C", 0.8331, 0.4998, 0.0128], ["C", 0.9976, 0.8304, 0.0108], ["C", 0.9993, 0.3338, 0.0112], ["Si", 0.1656, 0.6662, 0.049], ["Si", 0.3321, 0.9989, 0.0484], ["Si", 0.1657, 0.166, 0.0474], ["Si", 0.333, 0.4994, 0.0492], ["Si", 0.4996, 0.8339, 0.0499], ["Si", 0.4986, 0.3327, 0.0499], ["Si", 0.6666, 0.6665, 0.0492], ["Si", 0.8328, 0.9992, 0.0475], ["Si", 0.6667, 0.1651, 0.0498], ["Si", 0.8345, 0.5009, 0.0498], ["Si", 0.9997, 0.8338, 0.0479], ["Si", 0.0001, 0.3329, 0.048], ["C", 0.1667, 0.5, 0.0612], ["C", 0.3333, 0.8333, 0.0612], ["C", 0.1667, 1.0, 0.0612], ["C", 0.3333, 0.3333, 0.0612], ["C", 0.5, 0.6667, 0.0612], ["C", 0.5, 0.1667, 0.0612], ["C", 0.6667, 0.5, 0.0612], ["C", 0.8333, 0.8333, 0.0612], ["C", 0.6667, 1.0, 0.0612], ["C", 0.8333, 0.3333, 0.0612], ["C", 0.0, 0.6667, 0.0612], ["C", 0.0, 0.1667, 0.0612], ["Si", 0.1667, 0.5, 0.0981], ["Si", 0.3333, 0.8333, 0.0981], ["Si", 0.1667, 1.0, 0.0981], ["Si", 0.3333, 0.3333, 0.0981], ["Si", 0.5, 0.6667, 0.0981], ["Si", 0.5, 0.1667, 0.0981], ["Si", 0.6667, 0.5, 0.0981], ["Si", 0.8333, 0.8333, 0.0981], ["Si", 0.6667, 1.0, 0.0981], ["Si", 0.8333, 0.3333, 0.0981], ["Si", 0.0, 0.6667, 0.0981], ["Si", 0.0, 0.1667, 0.0981], ["C", 0.1667, 0.6667, 0.1104], ["C", 0.3333, 0.0, 0.1104], ["C", 0.1667, 0.1667, 0.1104], ["C", 0.3333, 0.5, 0.1104], ["C", 0.5, 0.8333, 0.1104], ["C", 0.5, 0.3333, 0.1104], ["C", 0.6667, 0.6667, 0.1104], ["C", 0.8333, 0.0, 0.1104], ["C", 0.6667, 0.1667, 0.1104], ["C", 0.8333, 0.5, 0.1104], ["C", 0.0, 0.8333, 0.1104], ["C", 0.0, 0.3333, 0.1104], ["Si", 0.1667, 0.6667, 0.1472], ["Si", 0.3333, 0.0, 0.1472], ["Si", 0.1667, 0.1667, 0.1472], ["Si", 0.3333, 0.5, 0.1472], ["Si", 0.5, 0.8333, 0.1472], ["Si", 0.5, 0.3333, 0.1472], ["Si", 0.6667, 0.6667, 0.1472], ["Si", 0.8333, 0.0, 0.1472], ["Si", 0.6667, 0.1667, 0.1472], ["Si", 0.8333, 0.5, 0.1472], ["Si", 0.0, 0.8333, 0.1472], ["Si", 0.0, 0.3333, 0.1472], ["C", 1.0, 0.5, 0.1594], ["C", 0.1667, 0.8333, 0.1594], ["C", 0.0, 0.0, 0.1594], ["C", 0.1667, 0.3333, 0.1594], ["C", 0.3333, 0.6667, 0.1594], ["C", 0.3333, 0.1667, 0.1594], ["C", 0.5, 0.5, 0.1594], ["C", 0.6667, 0.8333, 0.1594], ["C", 0.5, 1.0, 0.1594], ["C", 0.6667, 0.3333, 0.1594], ["C", 0.8333, 0.6667, 0.1594], ["C", 0.8333, 0.1667, 0.1594], ["Si", 1.0, 0.5, 0.1963], ["Si", 0.1667, 0.8333, 0.1963], ["Si", 0.0, 0.0, 0.1963], ["Si", 0.1667, 0.3333, 0.1963], ["Si", 0.3333, 0.6667, 0.1963], ["Si", 0.3333, 0.1667, 0.1963], ["Si", 0.5, 0.5, 0.1963], ["Si", 0.6667, 0.8333, 0.1963], ["Si", 0.5, 1.0, 0.1963], ["Si", 0.6667, 0.3333, 0.1963], ["Si", 0.8333, 0.6667, 0.1963], ["Si", 0.8333, 0.1667, 0.1963], ["C", 0.1667, 0.6667, 0.2086], ["C", 0.3333, 0.0, 0.2086], ["C", 0.1667, 0.1667, 0.2086], ["C", 0.3333, 0.5, 0.2086], ["C", 0.5, 0.8333, 0.2086], ["C", 0.5, 0.3333, 0.2086], ["C", 0.6667, 0.6667, 0.2086], ["C", 0.8333, 0.0, 0.2086], ["C", 0.6667, 0.1667, 0.2086], ["C", 0.8333, 0.5, 0.2086], ["C", 0.0, 0.8333, 0.2086], ["C", 0.0, 0.3333, 0.2086], ["H", 0.1667, 0.6667, 0.2294], ["H", 0.3333, 0.0, 0.2294], ["H", 0.1667, 0.1667, 0.2294], ["H", 0.3333, 0.5, 0.2294], ["H", 0.5, 0.8333, 0.2294], ["H", 0.5, 0.3333, 0.2294], ["H", 0.6667, 0.6667, 0.2294], ["H", 0.8333, 0.0, 0.2294], ["H", 0.6667, 0.1667, 0.2294], ["H", 0.8333, 0.5, 0.2294], ["H", 0.0, 0.8333, 0.2294], ["H", 0.0, 0.3333, 0.2294], ["Ba", 0.9182, 0.9545, 0.7228], ["O", 0.8598, 0.6806, 0.5668], ["O", 0.1041, 0.3606, 0.8096], ["Ba", 0.8776, 0.6514, 0.7674], ["O", 0.1039, 0.5525, 0.6994], ["O", 0.8241, 0.2555, 0.6769], ["Ba", 0.2723, 0.3582, 0.8479], ["Ba", 0.9521, 0.0108, 0.5869], ["O", 0.0605, 0.7913, 0.8134], ["Ba", 0.701, 0.1881, 0.6006], ["O", 0.4662, 0.8197, 0.9112], ["O", 0.0368, 0.2218, 0.7253], ["O", 0.4895, 0.4701, 0.9691], ["O", 0.8919, 0.9902, 0.854], ["O", 0.1882, 0.091, 0.6844], ["O", 0.0017, 0.665, 0.6405], ["O", 0.9109, 0.0745, 0.6313], ["O", 0.6996, 0.9704, 0.7347], ["O", 0.4081, 0.3237, 0.756], ["O", 0.3325, 0.8181, 0.7282], ["Ba", 0.2034, 0.1941, 0.9355], ["Ti", 0.1432, 0.6743, 0.727], ["O", 0.4962, 0.0178, 0.5682], ["O", 0.9798, 0.5058, 0.9667], ["O", 0.489, 0.5079, 0.5676], ["Ba", 0.2698, 0.0499, 0.729], ["Ba", 0.4707, 0.7822, 0.5947], ["Ba", 0.1872, 0.6237, 0.8058], ["O", 0.082, 0.5714, 0.7579], ["Ba", 0.9643, 0.3638, 0.9275], ["Ti", 0.5443, 0.6976, 0.8055], ["Ba", 0.8354, 0.7179, 0.8439], ["O", 0.5251, 0.0048, 0.9685], ["Ti", 0.634, 0.4802, 0.8905], ["Ba", 0.5215, 0.6968, 0.723], ["O", 0.6908, 0.8434, 0.5669], ["Ba", 0.7026, 0.0013, 0.6586], ["O", 0.1133, 0.2777, 0.8889], ["Ba", 0.594, 0.8555, 0.8689], ["O", 0.986, 0.9851, 0.9082], ["O", 0.727, 0.7868, 0.6819], ["Ba", 0.2602, 0.7068, 0.6568], ["O", 0.137, 0.2955, 0.5652], ["Ba", 0.7515, 0.9651, 0.9399], ["O", 0.7894, 0.4856, 0.9088], ["Ba", 0.5082, 0.3071, 0.8024], ["Ba", 0.016, 0.9109, 0.6518], ["O", 0.3406, 0.02, 0.7854], ["O", 0.8313, 0.1898, 0.9665], ["O", 0.4228, 0.6321, 0.8339], ["O", 0.8399, 0.1603, 0.5659], ["Ba", 0.1033, 0.316, 0.6764], ["Ba", 0.4384, 0.2036, 0.6618], ["Ti", 0.5863, 0.6362, 0.6619], ["Ba", 0.6719, 0.5373, 0.6007], ["O", 0.4847, 0.2433, 0.6105], ["O", 0.6442, 0.8916, 0.8098], ["Ba", 0.2852, 0.3622, 0.6027], ["Ba", 0.4458, 0.5948, 0.9321], ["O", 0.7977, 0.6361, 0.9688], ["O", 0.2122, 0.132, 0.8198], ["Ti", 0.3522, 0.0655, 0.5981], ["O", 0.3638, 0.1635, 0.9674], ["O", 0.4268, 0.6656, 0.7775], ["O", 0.6667, 0.622, 0.8038], ["Ba", 0.5176, 0.9454, 0.7677], ["O", 0.6851, 0.3526, 0.7642], ["O", 0.048, 0.9781, 0.7733], ["O", 0.1788, 0.8458, 0.5676], ["O", 0.1696, 0.3603, 0.9655], ["O", 0.3166, 0.1541, 0.5666], ["O", 0.6598, 0.6632, 0.8929], ["Ti", 0.5765, 0.3765, 0.7388], ["O", 0.5427, 0.2492, 0.7125], ["Ba", 0.9299, 0.0932, 0.8068], ["O", 0.7041, 0.3586, 0.567], ["Ba", 0.9561, 0.7539, 0.9338], ["O", 0.1971, 0.0471, 0.6154], ["Ba", 0.6362, 0.365, 0.9513], ["O", 0.0361, 0.7631, 0.7239], ["O", 0.1732, 0.83, 0.9661], ["O", 0.4249, 0.9723, 0.622], ["Ba", 0.8126, 0.2472, 0.7261], ["Ba", 0.3711, 0.9577, 0.9325], ["O", 0.5972, 0.7225, 0.631], ["Ti", 0.9555, 0.0925, 0.8846], ["O", 0.8061, 0.108, 0.8972], ["Ba", 0.1962, 0.3786, 0.7601], ["O", 0.6021, 0.7736, 0.9699], ["O", 0.2805, 0.6278, 0.565], ["O", 0.2139, 0.5373, 0.6237], ["O", 0.991, 0.9899, 0.9655], ["O", 0.676, 0.567, 0.7307], ["Ba", 0.0598, 0.6102, 0.5937], ["O", 0.6143, 0.484, 0.6551], ["Ba", 0.8496, 0.5167, 0.6787], ["Ti", 0.167, 0.977, 0.7989], ["O", 0.4753, 0.3656, 0.9111], ["O", 0.4149, 0.5844, 0.678], ["O", 0.6175, 0.4394, 0.856]]}, "definitions": "The barrier for holes is the channel's valence edge less the insulator's, and that for electrons is the insulator's conduction edge less the channel's. By our own rule, the glass's valence edge passes over one filled level for every 20 anions, which in oxides usually puts it 0.2 to 0.7 eV under the highest, and with nitrogen can put it further. Its conduction edge passes over up to as many empty levels that are spread over fewer than ten atoms.", "run_times": ["r²SCAN and HSE06 on the channel's crystal (8 atoms): 8 s on 16 vCPUs (Intel Xeon).", "melt, quench and vibrations of the glass with PET-MAD, 6 runs (88 atoms): 567 to 1,671 s each on 4 vCPUs (AMD EPYC, Intel Xeon).", "r²SCAN relaxation of the glass in the DFT code, 6 runs (88 atoms): 471 to 1,022 s each on 16 vCPUs (Intel Xeon).", "levels of the glass in the DFT code, once with HSE06 and twice with dielectric-dependent PBE0, 6 runs (88 atoms): 453 to 738 s each on 16 vCPUs (Intel Xeon).", "melt and quench of the insulator on the channel with PET-MAD, 10 runs (268 atoms): 970 to 1,612 s each on 16 vCPUs (AMD EPYC).", "r²SCAN relaxation of the stack in the DFT code, 10 runs (364 atoms): 248 to 932 s each on 16 vCPUs (AMD EPYC, Intel Xeon)."]}